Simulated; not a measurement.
{"formula": "YMnAlO5", "space_group": "Pbam", "property": "dielectric response", "method": {"name": "r²SCAN+U (U = 1.7 eV on Mn) finite displacements for the vibrations and the Born charges, by forces and Berry phases, and HSE06 perturbation theory for the electronic permittivity, at 0 K, in its magnetic order and averaged over that order's domains", "program": "dft", "known_error": "In our tests of this method on magnetic insulators in which HSE06 gave a value, most of them with a U, the electronic permittivity was typically 5% from the measured one (12 crystals, whose mean errors reached 10%), and the static one typically 7% (15, many measured at room temperature, whose mean errors reached 21%)."}, "notes": ["Perturbation theory here doesn't take r²SCAN with spin, so the electronic permittivity is HSE06's, on the same structure.", "The indices and the reflectance, at normal incidence, hold well below the gap and above the vibrations, and the polarisability is by Clausius and Mossotti's relation. A single permittivity is a mean over directions, and the single index and the reflectance follow from the mean electronic permittivity. The principal indices are listed lowest first, and the birefringence is their spread.", "Tensors have x along a and y in the plane of a and b, and a Born tensor is that of the atom at its site's listed position, with a row for each direction of the field. An element's sites are numbered in the structure's order.", "The listed frequencies are harmonic, at Γ and transverse, with each degenerate set given once. Stability away from Γ wasn't calculated.", "The remaining notes are on the crystal's structure and ground state.", "In our tests on oxides, the gap in r²SCAN with a U missed measured ones by 0.5 eV on average, and was about as often too wide as too narrow.", "r²SCAN+U can choose the wrong magnetic order, or give one to a crystal that really has none."], "structure": {"cell": {"a": 7.208, "b": 8.365, "c": 5.587}, "sites": [["Y", "4g", 0.1339, 0.331, 0], ["Mn", "4e", 0, 0, 0.2551], ["Al", "4h", 0.1067, 0.6419, 0.5], ["O", "4f", 0, 0.5, 0.2797], ["O", "4g", 0.1614, 0.0557, 0], ["O", "4h", 0.1587, 0.0704, 0.5], ["O", "8i", 0.1041, 0.791, 0.2521]], "relaxed_in": "r²SCAN+U (U = 1.7 eV on Mn)", "starting_structure": "a guess, made by putting other elements into another crystal's structure, and relaxing or resizing it with learned potentials"}, "values": {"static_permittivity": 12.2, "electronic_permittivity": 4.44, "ionic_permittivity": 7.73, "refractive_index": 2.11, "principal_refractive_indices": [1.986, 2.135, 2.198], "birefringence": 0.212, "reflectance_below_the_gap": 0.127, "electronic_polarisability_Å3_per_formula_unit": 10.7, "static_permittivity_tensor": [[11.2, 0, 0], [0, 12.6, 0], [0, 0, 12.7]], "electronic_permittivity_tensor": [[3.94, 0, 0], [0, 4.56, 0], [0, 0, 4.83]], "born_charges_e": [{"site": "Y", "mean": 3.73, "tensor": [[4.11, 0.51, 0], [0.88, 3.92, 0], [0, 0, 3.15]]}, {"site": "Mn", "mean": 3.8, "tensor": [[2.44, -0.58, 0], [-0.33, 3.53, 0], [0, 0, 5.44]]}, {"site": "Al", "mean": 3.28, "tensor": [[2.96, -0.32, 0], [-0.09, 3.69, 0], [0, 0, 3.18]]}, {"site": "O1", "mean": -2.32, "tensor": [[-1.89, 0.17, 0], [0.02, -2.63, 0], [0, 0, -2.44]]}, {"site": "O2", "mean": -2.05, "tensor": [[-1.66, -0.11, 0], [-0.16, -1.75, 0], [0, 0, -2.75]]}, {"site": "O3", "mean": -2.18, "tensor": [[-2.26, -0.64, 0], [-0.79, -1.22, 0], [0, 0, -3.05]]}, {"site": "O4", "mean": -2.13, "tensor": [[-1.86, 0.5, -0.04], [0.41, -2.77, 0.2], [0.1, 0.11, -1.77]]}], "infrared_active_frequencies_cm-1": [124, 146, 180, 194, 210, 219, 224, 253, 270, 320, 327, 333, 337, 369, 370, 404, 426, 430, 458, 487, 499, 502, 502, 510, 533, 535, 577, 589, 593, 622, 629, 665, 681, 686, 778, 792], "permittivity_that_each_adds": [0.07, 0.2, 0.23, 0.78, 0.01, 0.61, 0.3, 0.01, 0.01, 0.01, 0.01, 0.09, 0.55, 0.01, 0.37, 0.06, 0.31, 0.16, 0.43, 0.08, 0.13, 0.0, 1.13, 1.12, 0.02, 0.47, 0.0, 0.15, 0.0, 0.01, 0.01, 0.1, 0.07, 0.17, 0.01, 0.06], "other_optical_frequencies_cm-1": [139, 152, 153, 155, 155, 206, 210, 210, 227, 234, 247, 254, 274, 276, 295, 302, 310, 315, 328, 344, 349, 356, 375, 378, 388, 397, 400, 438, 448, 451, 463, 479, 482, 485, 497, 498, 502, 508, 509, 521, 531, 535, 539, 558, 577, 579, 603, 604, 659, 664, 665, 669, 675, 683, 728, 803, 812], "highest_polar_longitudinal_frequency_cm-1": 840}, "ground_state": {"method": "r²SCAN+U", "program": "dft", "energy_above_hull_meV_per_atom": 0, "magnetic_order": "antiferromagnetic"}, "notes_on_the_results": {"notes": ["Of the 7.73 that the ions add to the mean permittivity, 1.13 comes from the vibration at 502 cm⁻¹ (kinetic energy 73% O and 26% Mn), 1.12 from that at 510 cm⁻¹ (72% O and 24% Mn) and 0.78 from that at 194 cm⁻¹ (41% Y, 25% O, 23% Mn and 11% Al). The lowest vibration that adds 0.1 or more is at 146 cm⁻¹ (50% Y, 22% Mn and 21% O), and adds 0.20. The polar vibrations' mean frequency, weighted by what each adds and taken over inverse squares, is 305 cm⁻¹. That leaves out those under 146 cm⁻¹, which together add only 0.07.", "The lowest optical vibration's kinetic energy is 38% Y, 34% O and 24% Mn, and the highest one's 86% O and 12% Al.", "The structure's symmetry forbids piezoelectricity.", "For comparison, the crystal was relaxed again and calculated wholly in PBEsol, with a U of 3.9 eV on Mn. Its volume there is 0.5% smaller. Its gap on the k-mesh is then 2.15 eV. That gives a mean electronic permittivity of 5.16 and a static one of 12.8, with the lowest vibration at 118 cm⁻¹. That relaxation, and any run in PBEsol with phonons or Berry phases, count in this record's times, but not in its values."]}, "run_times": {"this_property": ["r²SCAN+U finite-difference Γ-point phonons with their ground state (64 atoms, 24 k-points, spin-polarised): 93 min on 16 vCPUs (Intel Xeon).", "r²SCAN+U single point with Berry-phase polarisation, 57 runs (64 atoms, 36 k-points, spin-polarised): 57 s to 4.8 min each on 16 vCPUs (Intel Xeon), summing to 1.8 h.", "HSE06 single point (64 atoms, 8 k-points, spin-polarised): 4.5 min on 16 vCPUs (Intel Xeon).", "HSE06 DFPT permittivity and Born charges with their ground state (64 atoms, 8 k-points, further k-points of its own for the field's response, spin-polarised): 32 min on 32 vCPUs (Intel Xeon).", "PBEsol+U single point, 2 runs (64 atoms, spin-polarised): 14 s (16 k-points) and 55 s (72 k-points) on 16 vCPUs.", "PBEsol+U relaxation (64 atoms, 16 k-points, spin-polarised, 6 steps): 58 s on 16 vCPUs (Intel Xeon).", "PBEsol+U single point with band energies, 2 runs (64 atoms, 72 k-points, spin-polarised): 62 s (bands at 20 k-points) and 1.7 min (bands at 33 k-points) on 16 vCPUs (AMD EPYC).", "PBEsol+U DFPT Γ-point phonons, permittivity and Born charges with their ground state (64 atoms, 24 k-points, further k-points of its own for the field's response, spin-polarised): 32 min on 16 vCPUs (Intel Xeon).", "Together these used 82 vCPU-hours."]}}